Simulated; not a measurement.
{"formula": "LiPuSnCl6", "space_group": "P-31c", "property": "relaxed structure and formation energy", "method": {"name": "r²SCAN+U (U = 1 eV on Pu)", "program": "dft", "known_error": "On 18 oxides and halides of Np and Pu in our tests, each left out of the fit of its elements' energies, it missed measured formation enthalpies by 0.04 eV per atom on average, but, partly against estimated enthalpies, it put some halides 0.05 to 0.27 too low."}, "notes": ["A learned potential took the relaxation's first steps, and DFT finished it. No distortion of lower symmetry was looked for, except any that an order of spins or orbitals brings, so the crystal may be unstable against one.", "The values with spin–orbit coupling rest on a further run, with no atom moved and the spins started along c. All the others leave it out.", "The hull is built from a list of measured and predicted phases of these elements, in the same method. Most of those were relaxed by a learned potential and then loosely by DFT, which in a few left the potential's cell as it was.", "The energies of the metals with a U, and of O₂, F₂ and Cl₂, each have a shift that is fitted to measured formation enthalpies.", "The density takes Pu's mass number as 244.", "Through its 6 Cl, Li shares edges with 3 Pu, and corners with 6 Sn. Through its 6 Cl, Pu shares edges with 3 Li, and corners with 6 Sn. Through its 6 Cl, Sn shares corners with 6 Li and 6 Pu.", "The formation energy is relative to bcc Li, Pu's fitted energy, grey Sn and Cl₂'s fitted energy.", "Our list of phases has no other structure of this formula, so none was compared.", "The moments on plutonium are the spins alone, without the orbital moment, which opposes the spin and is usually as large or larger. The real moments on plutonium, and their order, may be quite different, or they may vanish. With five 5f electrons plutonium's real moment is about 1 μB at most, and with six it is zero, so a larger spin here doesn't mean a larger real moment.", "Plutonium has no stable isotope, so this crystal is radioactive.", "The formation energy isn't corrected for spin–orbit coupling.", "In our tests on NpO₂ and PuO₂, the gap in r²SCAN+U was 0.9 to 1.4 eV too narrow (against the measured gaps in McCleskey et al., J. Appl. Phys. 113, 013515, 2013).", "With spin–orbit coupling a gap in r²SCAN+U is usually too narrow, so it needn't be nearer the real one than the gap without.", "r²SCAN+U can choose the wrong magnetic order, or give one to a crystal that really has none."], "caution": "Some of these results are doubtful; see the notes after them.", "values": {"formation_energy_eV_per_atom": -1.884, "energy_above_hull_meV_per_atom": 43, "band_gap_eV": 1.97, "gap_is_direct": true, "least_direct_gap_eV": 1.97, "density_g_per_cm3": 3.93, "volume_Å3_per_atom": 27.37, "magnetic_order": "ferromagnetic", "kind_of_order_is_decided_in_this_method": false, "net_moment_μB_per_formula_unit": 5.0, "band_gap_with_spin_orbit_eV": 1.81, "dimensions_of_bonding": 3, "is_polar": false, "nearest_neighbours_Å": {"Li–Cl": 2.59, "Pu–Cl": 2.73, "Sn–Cl": 2.86}, "neighbours": {"Li": "6 Cl at 2.59 Å [LiCl₆ octahedron]", "Pu": "6 Cl at 2.73 Å [PuCl₆ octahedron, angles 83 to 93°]", "Sn": "6 Cl at 2.86 Å [SnCl₆ octahedron]", "Cl": "1 Li at 2.59 Å, 1 Pu at 2.73 Å and 1 Sn at 2.86 Å"}, "shortest_distances_of_other_pairs_Å": {"Li–Pu": 3.92}, "lowest_mixture_of_other_formulas": [{"formula": "PuCl3", "space_group": "P6_3/m", "share_of_atoms": 0.444, "formation_energy_eV_per_atom": -2.461, "structure_is_from": "the Materials Project"}, {"formula": "SnCl2", "space_group": "Pnma", "share_of_atoms": 0.333, "formation_energy_eV_per_atom": -1.127, "structure_is_from": "the Materials Project"}, {"formula": "LiCl", "space_group": "Fm-3m", "share_of_atoms": 0.222, "formation_energy_eV_per_atom": -2.059, "structure_is_from": "the Materials Project"}], "energy_above_that_mixture_meV_per_atom": 43}, "structure": {"cell": {"a": 6.788, "c": 12.343}, "sites": [["Li", "2c", "1/3", "2/3", 0.25], ["Pu", "2d", "2/3", "1/3", 0.25], ["Sn", "2b", 0, 0, 0], ["Cl", "12i", 0.0163, 0.3563, 0.13]], "relaxed_in": "r²SCAN+U (U = 1 eV on Pu)", "before_relaxation": {"source": "a calculated one from the Alexandria database", "space_group": "P-31c", "cell": {"a": 6.827, "c": 12.445}, "sites": [["Li", "2c", "1/3", "2/3", 0.25], ["Pu", "2d", "2/3", "1/3", 0.25], ["Sn", "2b", 0, 0, 0], ["Cl", "12i", 0.0126, 0.3537, 0.1315]]}}, "notes_on_the_results": {"notes": ["The lowest orders that were compared lie within 1 meV per magnetic atom of each other, so in this method the crystal would order only below about 10 K, if at all, unless other pairs of spins couple more strongly.", "The magnetic order is undecided, since the lowest states are too close to rank with confidence.", "The gap depends on the order: in r²SCAN+U and on the same k-points, another state, with opposed spins and no net moment, has a gap that is 0.05 eV wider.", "An order of the f orbitals strains the crystal by up to 0.5% and shifts atoms by up to 0.01 Å, which is averaged out in the structure that is given. Before that averaging, Pu has 6 Cl (4 at 2.73 and 2 at 2.75 Å).", "Occupations of the f shells' natural orbitals, out of 1 for each spin, with U = 1 eV on Pu: Pu, majority 1.00, 0.99 × 4, 0.07, 0.06 and minority 0.05, 0.04, 0.03, 0.02, 0.01 × 2, 0.00. These 5f orbitals are found without spin–orbit coupling, which would mix them, so the real states are combinations of them.", "The electrons with a U may settle in several states, and this is the lowest that a search found in this cell. The orbitals with a U have less symmetry than the starting structure, and the atoms were free to follow.", "The band gap is direct, at M. Both edges of the gap belong to the majority spin. The valence bands are as high at a point near k = (0.22, 0.17, 0.06), to within 0.01 eV. Here k is in the reciprocal axes of the conventional cell."]}, "run_times": {"relaxation_and_ground_state": ["The learned potential PET-OMat, first guess at the structure, which DFT may not use (18 atoms): 8 s on 4 vCPUs (Intel Xeon).", "r²SCAN+U single point, 15 runs (18 atoms, spin-polarised): from 39 s (12 k-points, light settings) to 18 min (32 k-points) on 4 vCPUs (Intel Xeon), summing to 66 min.", "r²SCAN+U single point, 8 runs (36 atoms, 12 k-points, spin-polarised, light settings): 22 to 45 s each on 16 vCPUs (Intel Xeon), summing to 4.0 min.", "r²SCAN+U search for the lowest filling of the orbitals, 3 runs (18 atoms, spin-polarised, light settings): from 50 s (9 k-points) to 9.8 min (12 k-points) on 4 vCPUs (Intel Xeon), summing to 15 min.", "r²SCAN+U relaxation, 5 runs (18 atoms, spin-polarised): from 63 s (24 k-points, 2 steps) to 13 min (24 k-points, 11 steps) on 16 vCPUs (Intel Xeon), summing to 28 min.", "r²SCAN+U single point with band energies, 4 runs (18 atoms, spin-polarised): from 31 s (18 k-points, bands at 16 k-points) to 88 s (75 k-points, bands at 37 k-points) on 16 vCPUs (Intel Xeon), summing to 4.2 min.", "r²SCAN+U+SOC single point with band energies, 2 runs (18 atoms, 18 k-points): 5.9 min (bands at 16 k-points) and 28 min (with a search for the band edges over many further k-points) on 16 vCPUs (Intel Xeon).", "Together these used 24 vCPU-hours."]}}